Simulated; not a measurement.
{"material": "amorphous SiO₂/largely crystalline HfO₂ with an oxide layer of 50% Ho and 50% Tl", "family": "dipole layers between amorphous silica and largely crystalline hafnia", "design": {"dopant": "Ho", "codopant": "Tl", "share": 50}, "added_cations_1e14_per_cm2": {"Ho": 3.63, "Tl": 3.63}, "method": "Learned potentials made this structure. NEP89 quenched the two films, and PET-MAD relaxed them, and then, with every mass set to 25 u, melted the middle of the stack at 5000 K, held it at 3200 K for 4.5 ps, cooled it to 1400 K in 9 ps and then to 100 K, and relaxed it. r²SCAN in our DFT code at 500 eV (PAW, Γ point, dipole correction) then relaxed it for up to 12 steps, towards 0.12 eV/Å. Atoms tagged 0 stayed where the potentials put them, and those tagged 2 moved as one body. The undoped stacks' and crystalline oxides' values were calculated beforehand in our DFT code, with the same PAW files. A threshold shift is the vacuum step of a blank, which is the same stack with a layer of HfO₂, less this stack's. The learned potential is poor for open 4f shells, so it melted Y in place of Ho, and only the DFT relaxation tells the two apart. There Ho is trivalent, with its 4f electrons held in the core, so their levels are left out of the gap.", "check_against_measurements": "This method missed its check: for six elements, differences between mean shifts were 0.32 V off, where 0.25 was allowed and predicting no change gives 0.44. That supports a large change's direction, and not its size. The other quantities are unchecked. No measured shift was compared for Ho. No measured shift was compared for Tl.", "limits": "There is no silicon channel, gate metal or fixed charge, and the layer was put at the interface by hand. The potentials have no explicit long-range electrostatics. PET-MAD's energies favour large dipoles more than r²SCAN's do, so it probably exaggerates differences between layers. The slab's free faces can set its gap. The melt's height is fixed by an assumed volume for each oxide, which the added thickness mostly repeats.", "note": "This is one small glass. Its step scatters from glass to glass by 0.6 to 1.2 V, depending on the layer, so only the mean of many is a prediction. A state's shares are as our DFT code divides it among the atoms, and another division would give other shares.", "caution": "Some of these results are doubtful; see the notes after them.", "zero_of_the_shifts": "The blank only adds HfO₂ to HfO₂, which should shift nothing, yet its vacuum step lies 0.26 ± 0.05 V from that of the stack with no layer, for an unknown cause. So the zero of these shifts is unsure by about that much, and those from the blank were mostly more negative than the measured ones.", "threshold_shift_of_all_cells_V": {"mean": -0.807, "standard_error": 0.076, "cells": 126, "mean_from_the_stack_with_no_layer": -0.536}, "r2SCAN": {"vacuum_step_hafnia_less_silica_eV": -1.742, "slab_gap_eV": 3.234, "highest_filled_state_shares": {"Si": 0.01, "O": 0.64, "Hf": 0.02, "Ho": 0.02, "Tl": 0.31}, "lowest_empty_state_shares": {"Si": 0.01, "O": 0.36, "Hf": 0.08, "Ho": 0.01, "Tl": 0.54}, "threshold_shift_V": 0.262, "largest_force_left_eV_per_angstrom": 0.108, "dopants": {"Ho": {"effective_coordination_number": 5.5, "oxygen_bond_angstrom": 2.253, "share_of_its_oxygens_on_Si": 0.47, "share_of_its_oxygens_on_Hf": 0.53}, "Tl": {"effective_coordination_number": 4.06, "oxygen_bond_angstrom": 2.777, "share_of_its_oxygens_on_Si": 0.44, "share_of_its_oxygens_on_Hf": 0.56}}, "Si_O_Si_bridges": 44, "oxygens_on_one_Si": 8, "O_O_bonds": 0}, "structure_from_the_learned_potentials": {"cell_angstrom": [10.5, 10.5, 29.0], "elements": "Si O Si O O O O O O Si O O Si O O O Si O O O Si O O O Si O O O O O Si O Si Si Si Si Si Si O O O O O Si Si O O O Si O O Si O Si Si O O Si O Si O O O O Si O O O O O Si O O Hf O O O O O O O O Hf Hf O Hf O O Hf O O O O O O O O O Hf Hf Hf Hf Hf Hf Hf O Hf O O O O O Hf Hf Hf Hf O O O Hf O O O Hf O O O Hf O O O O O Hf Hf O O O O Hf O Hf O O O Ho O Tl O Tl O Tl O Ho O O Ho O Ho Tl", "tags": "0010100110000100011111110000010100001110001101101101011001100100011011102112212211121121212121122212121112211112112122112222112222121221121212211111111111111111", "positions_angstrom": [[4.132, 8.754, 5.835], [2.688, 8.373, 5.133], [8.839, 8.692, 13.678], [7.721, 10.191, 6.196], [8.957, 7.746, 12.372], [3.812, 10.216, 6.442], [1.936, 1.716, 5.953], [4.107, 2.698, 10.145], [1.321, 6.42, 12.524], [5.612, 3.394, 6.546], [0.353, 2.418, 8.043], [10.269, 0.332, 6.549], [8.254, 7.881, 8.37], [9.509, 2.831, 10.182], [8.756, 3.938, 7.805], [3.432, 5.638, 8.253], [9.342, 2.672, 8.636], [2.754, 0.243, 10.561], [0.783, 4.035, 11.72], [6.868, 3.121, 10.361], [2.522, 9.188, 11.028], [5.155, 4.986, 10.568], [7.027, 1.188, 11.996], [1.612, 5.97, 9.883], [0.407, 1.832, 6.504], [3.043, 1.366, 8.222], [9.001, 9.326, 8.353], [4.945, 4.82, 6.123], [0.233, 7.231, 5.454], [9.379, 10.151, 13.132], [9.237, 6.753, 5.893], [2.915, 8.173, 9.808], [8.638, 3.799, 6.178], [2.546, 6.866, 8.878], [3.883, 5.871, 6.698], [1.753, 7.31, 5.98], [0.802, 5.627, 11.244], [7.237, 2.774, 11.91], [5.224, 0.451, 10.059], [9.83, 2.774, 5.677], [2.514, 5.866, 5.803], [5.71, 3.415, 8.151], [8.734, 3.139, 12.493], [0.372, 0.036, 12.632], [7.04, 8.724, 5.977], [6.181, 3.749, 12.745], [3.142, 2.547, 15.374], [8.46, 1.379, 8.158], [5.424, 3.579, 9.745], [0.349, 1.528, 12.044], [4.424, 7.41, 6.723], [8.493, 6.757, 11.209], [5.634, 8.903, 5.172], [5.85, 5.239, 12.032], [10.13, 2.91, 11.646], [9.16, 6.843, 7.516], [8.917, 5.226, 5.465], [3.779, 1.16, 9.694], [7.949, 7.422, 9.855], [3.354, 1.25, 6.654], [6.888, 8.104, 7.498], [9.751, 5.846, 10.828], [7.098, 3.296, 5.881], [4.581, 2.198, 6.142], [8.854, 0.055, 7.308], [0.935, 9.34, 11.598], [1.411, 10.416, 13.864], [1.863, 7.658, 7.6], [7.337, 5.828, 11.816], [5.121, 6.186, 13.097], [5.852, 0.115, 11.564], [8.114, 7.74, 5.23], [9.193, 1.546, 23.813], [8.705, 10.312, 19.544], [2.774, 5.127, 20.143], [6.384, 1.543, 23.863], [9.194, 5.048, 23.81], [2.773, 1.396, 20.216], [1.454, 3.294, 22.051], [3.949, 8.544, 23.814], [10.301, 8.925, 19.647], [8.3, 5.04, 20.139], [3.552, 8.591, 17.081], [10.488, 10.292, 23.44], [8.548, 9.464, 17.641], [9.473, 3.017, 19.66], [3.944, 1.55, 23.809], [5.123, 0.888, 15.902], [7.821, 1.545, 22.34], [10.002, 8.187, 14.735], [3.985, 6.794, 21.854], [3.121, 3.706, 17.848], [9.2, 8.546, 23.814], [8.408, 6.839, 17.955], [5.509, 8.528, 16.741], [3.941, 5.048, 23.814], [6.383, 5.044, 23.864], [3.979, 3.301, 21.854], [9.305, 6.923, 19.79], [5.238, 6.795, 23.44], [6.789, 8.382, 18.221], [2.573, 5.046, 22.338], [1.734, 5.34, 18.047], [4.397, 6.534, 19.743], [6.862, 4.657, 18.522], [6.704, 3.295, 22.05], [10.491, 6.795, 23.435], [4.948, 1.974, 18.814], [5.95, 3.998, 16.788], [1.188, 6.134, 16.308], [3.322, 6.789, 18.045], [9.23, 3.294, 21.856], [3.658, 3.226, 19.74], [4.59, 2.538, 16.818], [7.821, 5.045, 22.34], [4.702, 10.484, 19.736], [9.233, 10.293, 21.856], [1.134, 5.045, 23.861], [7.895, 8.416, 20.206], [1.467, 10.01, 19.263], [1.134, 1.544, 23.867], [6.39, 8.546, 23.865], [6.707, 10.294, 22.048], [5.233, 3.295, 23.438], [6.04, 6.479, 18.532], [3.47, 10.286, 18.189], [6.709, 6.796, 22.053], [5.241, 10.293, 23.438], [1.457, 10.295, 22.052], [3.984, 10.292, 21.857], [5.296, 4.533, 19.791], [9.234, 6.796, 21.854], [8.322, 3.312, 18.131], [2.576, 8.546, 22.34], [2.57, 1.545, 22.34], [8.076, 1.604, 20.295], [10.385, 1.07, 19.17], [1.46, 6.797, 22.046], [0.545, 3.818, 18.722], [10.484, 3.294, 23.44], [5.064, 8.47, 19.59], [7.826, 8.545, 22.341], [1.141, 8.543, 23.863], [2.581, 8.746, 20.269], [6.305, 9.09, 11.644], [10.216, 7.858, 16.942], [3.363, 8.788, 15.089], [0.501, 2.208, 16.69], [7.378, 8.704, 14.332], [2.801, 4.811, 14.398], [1.432, 9.14, 17.41], [7.557, 0.572, 15.723], [4.819, 0.275, 12.837], [5.321, 8.398, 13.389], [6.586, 10.336, 19.018], [3.261, 8.637, 12.348], [1.629, 8.07, 13.823], [0.475, 6.602, 18.872], [3.486, 0.616, 14.439], [7.264, 5.289, 14.975]]}, "structure_after_r2SCAN": {"cell_angstrom": [10.5, 10.5, 29.0], "elements": "Si O Si O O O O O O Si O O Si O O O Si O O O Si O O O Si O O O O O Si O Si Si Si Si Si Si O O O O O Si Si O O O Si O O Si O Si Si O O Si O Si O O O O Si O O O O O Si O O Hf O O O O O O O O Hf Hf O Hf O O Hf O O O O O O O O O Hf Hf Hf Hf Hf Hf Hf O Hf O O O O O Hf Hf Hf Hf O O O Hf O O O Hf O O O Hf O O O O O Hf Hf O O O O Hf O Hf O O O Ho O Tl O Tl O Tl O Ho O O Ho O Ho Tl", "tags": "0010100110000100011111110000010100001110001101101101011001100100011011102112212211121121212121122212121112211112112122112222112222121221121212211111111111111111", "positions_angstrom": [[4.132, 8.754, 5.835], [2.688, 8.373, 5.133], [8.805, 8.756, 13.495], [7.721, 10.191, 6.196], [8.904, 7.721, 12.27], [3.812, 10.216, 6.442], [1.936, 1.716, 5.953], [4.144, 2.642, 10.167], [1.253, 6.433, 12.454], [5.612, 3.394, 6.546], [0.353, 2.418, 8.043], [10.269, 0.332, 6.549], [8.254, 7.881, 8.37], [9.496, 2.804, 10.182], [8.756, 3.938, 7.805], [3.432, 5.638, 8.253], [9.342, 2.672, 8.636], [2.812, 0.204, 10.547], [0.756, 4.045, 11.694], [6.884, 3.109, 10.335], [2.533, 9.153, 11.006], [5.142, 4.946, 10.582], [7.047, 1.117, 11.902], [1.584, 5.962, 9.842], [0.407, 1.832, 6.504], [3.043, 1.366, 8.222], [9.001, 9.326, 8.353], [4.945, 4.82, 6.123], [0.233, 7.231, 5.454], [9.336, 10.181, 12.879], [9.237, 6.753, 5.893], [2.967, 8.139, 9.8], [8.638, 3.799, 6.178], [2.546, 6.866, 8.878], [3.883, 5.871, 6.698], [1.753, 7.31, 5.98], [0.748, 5.632, 11.18], [7.238, 2.705, 11.867], [5.274, 0.398, 9.942], [9.83, 2.774, 5.677], [2.514, 5.866, 5.803], [5.71, 3.415, 8.151], [8.739, 3.064, 12.49], [0.375, -0.014, 12.488], [7.04, 8.724, 5.977], [6.197, 3.687, 12.731], [3.025, 2.454, 15.087], [8.46, 1.379, 8.158], [5.429, 3.555, 9.741], [0.433, 1.529, 12.004], [4.424, 7.41, 6.723], [8.448, 6.707, 11.145], [5.634, 8.903, 5.172], [5.86, 5.199, 12.035], [10.144, 2.874, 11.628], [9.16, 6.843, 7.516], [8.917, 5.226, 5.465], [3.817, 1.116, 9.666], [7.871, 7.377, 9.816], [3.354, 1.25, 6.654], [6.888, 8.104, 7.498], [9.709, 5.814, 10.735], [7.098, 3.296, 5.881], [4.581, 2.198, 6.142], [8.854, 0.055, 7.308], [0.918, 9.339, 11.42], [1.339, 10.309, 13.768], [1.863, 7.658, 7.6], [7.363, 5.729, 11.8], [5.141, 6.166, 13.081], [5.856, 0.04, 11.467], [8.114, 7.74, 5.23], [9.218, 1.643, 23.357], [8.702, 10.421, 19.076], [2.766, 5.234, 19.712], [6.41, 1.641, 23.407], [9.219, 5.145, 23.354], [2.741, 1.5, 19.781], [1.48, 3.392, 21.595], [3.975, 8.642, 23.358], [10.296, 9.011, 19.11], [8.308, 5.116, 19.681], [3.64, 8.674, 16.868], [10.514, 10.39, 22.984], [8.551, 9.643, 17.167], [9.497, 3.133, 19.175], [3.97, 1.648, 23.353], [5.126, 0.906, 15.584], [7.847, 1.643, 21.884], [9.979, 8.267, 14.525], [4.011, 6.891, 21.398], [3.13, 3.834, 17.403], [9.225, 8.644, 23.358], [8.449, 7.028, 17.5], [5.554, 8.463, 16.219], [3.967, 5.146, 23.358], [6.408, 5.141, 23.408], [4.004, 3.399, 21.398], [9.285, 6.991, 19.329], [5.264, 6.892, 22.984], [6.821, 8.471, 17.7], [2.598, 5.143, 21.882], [1.738, 5.468, 17.518], [4.421, 6.606, 19.321], [6.792, 4.677, 18.098], [6.73, 3.392, 21.594], [10.516, 6.892, 22.979], [4.962, 2.1, 18.433], [5.93, 4.045, 16.369], [1.299, 6.424, 15.806], [3.365, 6.794, 17.633], [9.256, 3.391, 21.4], [3.589, 3.34, 19.29], [4.565, 2.578, 16.409], [7.846, 5.143, 21.884], [4.742, 10.636, 19.284], [9.258, 10.391, 21.4], [1.16, 5.143, 23.405], [7.903, 8.52, 19.756], [1.486, 10.149, 18.857], [1.159, 1.641, 23.411], [6.416, 8.644, 23.409], [6.733, 10.391, 21.592], [5.259, 3.393, 22.982], [6.153, 6.562, 18.232], [3.472, 10.5, 17.777], [6.734, 6.894, 21.597], [5.266, 10.391, 22.982], [1.483, 10.393, 21.596], [4.009, 10.389, 21.401], [5.248, 4.614, 19.368], [9.259, 6.894, 21.398], [8.335, 3.43, 17.659], [2.602, 8.644, 21.884], [2.596, 1.643, 21.884], [8.093, 1.721, 19.836], [10.398, 1.177, 18.723], [1.486, 6.894, 21.59], [0.564, 3.91, 18.206], [10.51, 3.391, 22.984], [4.945, 8.592, 18.867], [7.851, 8.643, 21.885], [1.166, 8.641, 23.407], [2.587, 8.834, 19.813], [6.247, 9.01, 11.619], [10.228, 8.106, 16.672], [3.403, 8.833, 14.904], [0.537, 2.193, 16.174], [7.376, 8.851, 14.189], [2.859, 4.641, 13.75], [1.522, 9.258, 17.034], [7.549, 0.775, 15.236], [4.794, 0.298, 12.672], [5.314, 8.364, 13.448], [6.594, 10.42, 18.572], [3.215, 8.612, 12.355], [1.612, 7.961, 13.877], [0.471, 6.664, 18.414], [3.416, 0.522, 14.197], [7.86, 4.894, 14.711]]}, "notes_on_the_results": {"known_limit": "Where our DFT code holds a lanthanide's 4f shell in the core, it uses pslibrary's PAW files with an added f projector. That projector was set by agreement with VASP, so a repeat in VASP isn't wholly independent. "}, "run_times": ["melt and quench of 2 cells with the learned potential PET-MAD, 64 runs (160 atoms): 2,707 to 10,926 s each on 4 vCPUs (AMD EPYC, Intel Xeon).", "r²SCAN relaxation in our DFT code, 126 runs (160 atoms): 123 to 1,698 s each on 16 vCPUs (AMD EPYC, Intel Xeon).", "HSE06 single point in our DFT code, 4 runs (160 atoms): 469 to 783 s each on 16 vCPUs (AMD EPYC, Intel Xeon)."]}